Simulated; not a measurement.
{"formula": "LaRh", "space_group": "Cmcm", "property": "formation and cohesive energy", "units": {"formation energy": "eV per atom", "cohesive energy": "eV per atom"}, "notes": ["These energies are for 0 K, without zero-point motion, and without spin–orbit coupling unless their method names it.", "The starting structure is a calculated one from the Materials Project, with 4 atoms in the primitive cell.", "A method without structure_from relaxed the crystal itself. Its time sums all of its runs on this crystal, with any search of magnetic orders. A method with structure_from starts from that ground state, whose runs its time leaves out, and so does one with relaxed_again_from, which then relaxes the crystal by its own method. Runs on elements and free atoms, which many crystals share, are mostly left out too. Machines differ, so like runs' times can differ severalfold. K-points are counted before symmetry."], "calculated": {"learned potentials": [{"method": "MACE-MPA-0 (a learned potential that was trained on PBE), at its own relaxed structure and not DFT's", "program": "UPET 0.3.1; MACE 0.3.16; ASE 3.30", "values": {"formation energy": -0.764}, "vCPU_hours": 0.31, "longest_run": "The learned potentials MACE-MPA-0, PET-MAD, PET-OMat and PET-OMATPES, relaxation in each (36 atoms): 51 s on 4 vCPUs (Intel Xeon)", "time_is_shared_with": ["PET-MAD", "PET-OMATPES", "PET-OMat"]}, {"method": "PET-MAD (a learned potential that was trained on r²SCAN), at its own relaxed structure and not DFT's", "program": "UPET 0.3.1; MACE 0.3.16; ASE 3.30", "values": {"formation energy": -0.75}, "vCPU_hours": 0.31, "longest_run": "The learned potentials MACE-MPA-0, PET-MAD, PET-OMat and PET-OMATPES, relaxation in each (36 atoms): 51 s on 4 vCPUs (Intel Xeon)", "time_is_shared_with": ["PET-OMATPES", "PET-OMat", "MACE-MPA-0"]}, {"method": "PET-OMat (a learned potential that was trained on PBE), at its own relaxed structure and not DFT's", "program": "UPET 0.3.1; MACE 0.3.16; ASE 3.30", "values": {"formation energy": -0.716}, "vCPU_hours": 0.31, "longest_run": "The learned potentials MACE-MPA-0, PET-MAD, PET-OMat and PET-OMATPES, relaxation in each (36 atoms): 51 s on 4 vCPUs (Intel Xeon)", "time_is_shared_with": ["PET-MAD", "PET-OMATPES", "MACE-MPA-0"]}, {"method": "PET-OMATPES (a learned potential that was trained on r²SCAN), at its own relaxed structure and not DFT's", "program": "UPET 0.3.1; MACE 0.3.16; ASE 3.30", "values": {"formation energy": -0.79}, "vCPU_hours": 0.31, "longest_run": "The learned potentials MACE-MPA-0, PET-MAD, PET-OMat and PET-OMATPES, relaxation in each (36 atoms): 51 s on 4 vCPUs (Intel Xeon)", "time_is_shared_with": ["PET-MAD", "PET-OMat", "MACE-MPA-0"]}], "the local density approximation": [{"method": "LDA", "program": "our DFT code", "notes": ["Its PAW files were made for PBE, and in tests two programs' LDA formation energies typically differed by 0.01 eV per atom, and by 0.02 in oxides."], "values": {"formation energy": -0.678}, "vCPU_hours": 0.089, "longest_run": "Our DFT code, LDA relaxation (4 atoms, 480 k-points, 7 steps): 12 s on 4 vCPUs (AMD EPYC)"}], "GGAs": [{"method": "AM05", "program": "VASP 6.6.1", "values": {"formation energy": -0.633}}, {"method": "BLYP", "program": "our DFT code", "values": {"formation energy": -0.895}, "vCPU_hours": 0.11, "longest_run": "Our DFT code, BLYP relaxation (4 atoms, 420 k-points, 4 steps): 14 s on 4 vCPUs (AMD EPYC)"}, {"method": "PBE", "program": "VASP 6.6.1", "values": {"formation energy": -0.712}}, {"method": "PBE", "program": "our DFT code", "values": {"formation energy": -0.712}, "vCPU_hours": 0.11, "longest_run": "Our DFT code, PBE relaxation (4 atoms, 2,112 k-points, 5 steps): 15 s on 16 vCPUs (AMD EPYC)"}, {"method": "PBEsol", "program": "our DFT code", "values": {"formation energy": -0.665}, "vCPU_hours": 0.079, "longest_run": "Our DFT code, PBEsol relaxation (4 atoms, 2,304 k-points, 5 steps): 9 s on 16 vCPUs (AMD EPYC)"}, {"method": "PBEsol", "program": "VASP 6.6.1", "values": {"formation energy": -0.665}}, {"method": "revPBE", "program": "our DFT code", "values": {"formation energy": -0.718}, "vCPU_hours": 0.088, "longest_run": "Our DFT code, revPBE relaxation (4 atoms, 400 k-points, 7 steps): 13 s on 4 vCPUs (AMD EPYC)"}, {"method": "RPBE", "program": "our DFT code", "values": {"formation energy": -0.72}, "vCPU_hours": 0.11, "longest_run": "Our DFT code, RPBE relaxation (4 atoms, 400 k-points, 7 steps): 14 s on 4 vCPUs (AMD EPYC)"}], "GGAs with dispersion forces": [{"method": "BEEF-vdW", "program": "VASP 6.6.1", "values": {"formation energy": -0.764}}, {"method": "optB86b-vdW", "program": "VASP 6.6.1", "values": {"formation energy": -0.724}}, {"method": "optB88-vdW", "program": "VASP 6.6.1", "values": {"formation energy": -0.8}}, {"method": "PBE+D3", "program": "our DFT code", "values": {"formation energy": -0.686}, "vCPU_hours": 0.19, "longest_run": "Our DFT code, PBE+D3 relaxation (4 atoms, 2,304 k-points, 6 steps): 33 s on 16 vCPUs (Intel Xeon)"}, {"method": "rev-vdW-DF2", "program": "VASP 6.6.1", "values": {"formation energy": -0.733}}, {"method": "revPBE+D3", "program": "our DFT code", "values": {"formation energy": -0.651}, "vCPU_hours": 0.089, "longest_run": "Our DFT code, revPBE+D3 relaxation (4 atoms, 400 k-points, 5 steps): 12 s on 4 vCPUs (AMD EPYC)"}, {"method": "rVV10", "program": "VASP 6.6.1", "values": {"formation energy": -0.734}}, {"method": "vdW-DF-cx", "program": "VASP 6.6.1", "values": {"formation energy": -0.692}}, {"method": "vdW-DF2", "program": "VASP 6.6.1", "values": {"formation energy": -0.922}}, {"method": "vdW-DF3-opt2", "program": "VASP 6.6.1", "values": {"formation energy": -0.732}}, {"method": "BEEF-vdW, with its ensemble's spread", "program": "VASP 6.6.1", "relaxed_again_from": "r²SCAN", "uncertainty_of_the_calculation": {"formation energy": 0.17}, "values": {"formation energy": -0.764}}], "meta-GGAs": [{"method": "LAK", "program": "VASP 6.6.1", "values": {"formation energy": -0.73}, "notes_on_the_results": {"notes": ["Its formation energy is from double hcp La (space group P6_3/mmc, antiferromagnetic in LAK, unlike the real metal) and fcc Rh (space group Fm-3m)."]}}, {"method": "MS2", "program": "VASP 6.6.1", "values": {"formation energy": -0.617}}, {"method": "revTPSS", "program": "VASP 6.6.1", "notes": ["In our tests this functional took one or more elements, which it isn't run on, to energies that seem too low by over 0.1 eV per atom. A compound could do the same."], "values": {"formation energy": -0.584}}, {"method": "r²SCAN", "program": "our DFT code", "values": {"formation energy": -0.768, "cohesive energy": 5.45}, "vCPU_hours": 0.15, "longest_run": "Our DFT code, r²SCAN relaxation (4 atoms, 400 k-points, 7 steps): 17 s on 4 vCPUs (AMD EPYC)"}, {"method": "r²SCAN", "program": "VASP 6.6.1", "values": {"formation energy": -0.772, "cohesive energy": 5.45}}, {"method": "r²SCAN", "program": "ABINIT 10.8.3", "values": {"formation energy": -0.759}}, {"method": "r²SCAN+D3", "program": "our DFT code", "values": {"formation energy": -0.757}, "vCPU_hours": 0.13, "longest_run": "Our DFT code, r²SCAN+D3 relaxation (4 atoms, 400 k-points, 7 steps): 17 s on 4 vCPUs (AMD EPYC)"}, {"method": "r²SCAN+D4", "program": "our DFT code", "values": {"formation energy": -0.743}, "vCPU_hours": 0.11, "longest_run": "Our DFT code, r²SCAN+D4 relaxation (4 atoms, 400 k-points, 7 steps): 15 s on 4 vCPUs (AMD EPYC)"}, {"method": "r²SCAN+rVV10", "program": "our DFT code", "values": {"formation energy": -0.745, "cohesive energy": 5.77}, "vCPU_hours": 0.25, "longest_run": "Our DFT code, r²SCAN+rVV10 relaxation (4 atoms, 2,304 k-points, 6 steps): 40 s on 16 vCPUs (Intel Xeon)"}, {"method": "SCAN", "program": "VASP 6.6.1", "values": {"formation energy": -0.79}}], "hybrid functionals": [{"method": "B3LYP", "program": "our DFT code", "values": {"formation energy": -1.057}, "vCPU_hours": 3.7, "longest_run": "Our DFT code, B3LYP relaxation (4 atoms, 288 k-points, 8 steps): 7.9 min on 16 vCPUs (AMD EPYC)"}, {"method": "HSE06", "program": "our DFT code", "values": {"formation energy": -0.874}, "vCPU_hours": 2.7, "longest_run": "Our DFT code, HSE06 single point (4 atoms, 288 k-points, spin-polarised): 4.0 min on 16 vCPUs (Intel Xeon)"}, {"method": "HSE06", "program": "VASP 6.6.1", "values": {"formation energy": -0.853}, "notes_on_the_results": {"notes": ["Its formation energy is from double hcp La (space group P6_3/mmc) and fcc Rh (space group Fm-3m, ferromagnetic in the lowest state that our search found in HSE06, unlike the real metal)."]}}, {"method": "HSE06+D3", "program": "our DFT code", "values": {"formation energy": -0.883}, "vCPU_hours": 2.6, "longest_run": "Our DFT code, HSE06+D3 relaxation (4 atoms, 288 k-points, 6 steps): 5.2 min on 16 vCPUs (AMD EPYC)"}, {"method": "HSEsol", "program": "our DFT code", "values": {"formation energy": -0.85}, "vCPU_hours": 2.4, "longest_run": "Our DFT code, HSEsol relaxation (4 atoms, 288 k-points, 6 steps): 3.0 min on 16 vCPUs (AMD EPYC)"}, {"method": "PBE0", "program": "our DFT code", "values": {"formation energy": -0.914}, "vCPU_hours": 3.5, "longest_run": "Our DFT code, PBE0 relaxation (4 atoms, 288 k-points, 8 steps): 4.3 min on 16 vCPUs (AMD EPYC)"}, {"method": "r²SCAN0", "program": "our DFT code", "values": {"formation energy": -0.968}, "vCPU_hours": 2.7, "longest_run": "Our DFT code, r²SCAN0 relaxation (4 atoms, 288 k-points, 5 steps): 3.4 min on 16 vCPUs (AMD EPYC)"}, {"method": "r²SCANh", "program": "our DFT code", "values": {"formation energy": -0.85}, "vCPU_hours": 2.4, "longest_run": "Our DFT code, r²SCANh relaxation (4 atoms, 288 k-points, 4 steps): 3.0 min on 16 vCPUs (AMD EPYC)"}], "the RPA": [{"method": "RPA", "program": "VASP 6.6.1", "structure_from": "r²SCAN", "uncertainty_of_the_calculation": {"formation energy": 0.03}, "notes": ["The RPA's orbitals, r²SCAN's and not PBEsol's, were chosen here partly because they matched measured energies and volumes slightly better, in tests that may have included this crystal."], "values": {"formation energy": -0.61}}]}, "without_a_value": [{"methods": ["r²SCAN-L in VASP"], "why": "Our set-up doesn't run it."}, {"methods": ["OFR2 in VASP"], "why": "Our set-up doesn't run it."}, {"methods": ["AFQMC on cohesion, on r²SCAN in our DFT code"], "why": "Our set-up doesn't run it: AFQMC isn't set up for La, for want of an atomic dataset with which its Hartree–Fock and RPA parts are known to be sound."}, {"methods": ["diffusion Monte Carlo on cohesion, on r²SCAN in our DFT code"], "why": "Our set-up doesn't run it: As it's set up here, diffusion Monte Carlo takes only an insulator without moments, and this crystal isn't one."}]}